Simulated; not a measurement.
{"formula": "CsBi2Cl7", "space_group": "Cmmm", "property": "spin–orbit splittings at the band edges", "method": {"name": "r²SCAN with spin–orbit coupling", "program": "dft", "known_error": "In our tests on 11 semiconductors with no atom heavier than tellurium, r²SCAN's split-off energies were typically 5% under the measured ones (in Carrier and Wei, arXiv:cond-mat/0403409), while its gaps are usually too narrow, and its spin splittings have had only one test against measurement (Sakano et al., arXiv:1205.3005)."}, "notes": ["The bands, and so the gap, were made self-consistent with spin–orbit coupling, with no atom moved.", "The crystal has an inversion, which with time reversal keeps every level twofold, so no band's spins are split.", "Coordinates of k are in the reciprocal axes of the conventional cell.", "The remaining notes are on the crystal's structure and ground state.", "Without spin–orbit coupling, the gap in r²SCAN+rVV10 of a compound of Pb, Bi or Po can be far wider than the real one, as it is in PbTe and Bi₂Te₃.", "With spin–orbit coupling a gap in r²SCAN+rVV10 is usually too narrow, so it needn't be nearer the real one than the gap without."], "caution": "The crystal's structure or ground state is in some doubt; see the notes after the results.", "values": {"r²SCAN_gap_without_the_coupling_eV": 2.17, "r²SCAN_gap_with_the_coupling_eV": 1.6, "valence_top_at": "zone-boundary point k = (0.5, 0.5, 0.5)", "conduction_bottom_at": "zone-boundary point k = (0, 0, 0.5)", "valence_spin_splitting_meV": 0, "valence_spin_splitting_coefficient_α_eV_Å": 0, "conduction_spin_splitting_meV": 0, "conduction_spin_splitting_coefficient_α_eV_Å": 0}, "structure": {"cell": {"a": 8.629, "b": 13.801, "c": 5.39}, "sites": [["Cs", "2a", 0, 0, 0], ["Bi", "4j", 0, 0.2996, 0.5], ["Cl", "2c", 0.5, 0, 0.5], ["Cl", "4i", 0, 0.2826, 0], ["Cl", "8q", 0.1878, 0.137, 0.5]], "relaxed_in": "r²SCAN+rVV10", "starting_structure": "a calculated one from the Alexandria database"}, "ground_state": {"method": "r²SCAN+rVV10", "program": "dft", "energy_above_hull_meV_per_atom": 47, "magnetic_order": "none"}, "notes_on_the_results": {"notes": ["Without the coupling, neither edge is a threefold level that lies clear of the other bands, so no split-off energy is given.", "The remaining notes are on the crystal's structure and ground state.", "The crystal lies 47 meV per atom above another structure of this formula, one built by analogy with a form of CsSm₂Cl₇, in space group Pnma."]}, "run_times": {"this_property": ["r²SCAN single point, 2 runs (10 atoms): 8 s (32 k-points) and 13 s (120 k-points) on 4 vCPUs (Intel Xeon).", "r²SCAN single point with band energies, 2 runs (10 atoms, 32 k-points): 15 s (bands at 27 k-points) and 19 s (bands at 60 k-points) on 4 vCPUs (Intel Xeon).", "r²SCAN+SOC single point with band energies (10 atoms, 32 k-points, with a search for the band edges over many further k-points): 19 s on 16 vCPUs (Intel Xeon).", "Together these used 8.7 vCPU-minutes."]}}